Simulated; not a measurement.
{"formula": "Bi4O3(BO3)2", "space_group": "P2_1/c", "property": "band gap", "method": {"name": "HSE06, without phonons or spin–orbit coupling, but for the values that name the coupling", "program": "dft", "known_error": "In our tests on 56 compounds of Tl, Pb or Bi, HSE06 without spin–orbit coupling missed the measured gap by 0.5 eV on average, and was usually too wide."}, "notes": ["The change that spin–orbit coupling makes to the gap is from HSE06 made self-consistent with it.", "HSE06's band edges weren't searched for again with the coupling, so its gap with that may really be narrower.", "In our tests on 16 gaps under 4 eV, HSE06 with the coupling was 0.2 eV narrower than measured on average, and it can be 1 eV narrower in an ionic crystal."], "caution": "The crystal's structure or ground state is in some doubt; see the notes after the results.", "structure": {"cell": {"a": 11.14, "b": 6.635, "c": 11.083, "beta": 90.89}, "sites": [["Bi", "4e", 0.0036, 0.0769, 0.1585], ["Bi", "4e", 0.1565, 0.5639, 0.0199], ["Bi", "4e", 0.3053, 0.0489, 0.9908], ["Bi", "4e", 0.492, 0.0167, 0.3467], ["B", "4e", 0.2518, 0.2346, 0.7661], ["B", "4e", 0.2754, 0.7423, 0.2453], ["O", "4e", -0.0003, 0.6036, 0.8946], ["O", "4e", 0.1165, 0.5996, 0.5041], ["O", "4e", 0.1595, 0.678, 0.2206], ["O", "4e", 0.1783, 0.2299, 0.8665], ["O", "4e", 0.2123, 0.1847, 0.1586], ["O", "4e", 0.3127, 0.7119, 0.8604], ["O", "4e", 0.3524, 0.7449, 0.6481], ["O", "4e", 0.3645, 0.1568, 0.7828], ["O", "4e", 0.421, 0.1547, 0.5135]], "relaxed_in": "r²SCAN", "starting_structure": "a measured one from the Crystallography Open Database"}, "values": {"band_gap_eV": 4.0, "gap_type": "direct", "valence_top_at": "Γ", "conduction_bottom_at": "Γ", "least_direct_gap_eV": 4.0, "band_gap_with_spin_orbit_eV": 3.53, "least_direct_gap_with_spin_orbit_eV": 3.53}, "measured": ["Measured: band gap 3.02 eV."], "ground_state": {"method": "r²SCAN", "program": "dft", "energy_above_hull_meV_per_atom": 0, "band_gap_eV": 3.28, "band_gap_with_spin_orbit_eV": 2.82, "magnetic_order": "none"}, "notes_on_the_results": {"notes": ["The remaining notes are on the crystal's structure and ground state.", "The ground state's band edges weren't searched for again with spin–orbit coupling, so its gap with that may be too wide."]}, "run_times": {"this_property": ["HSE06 single point with band energies (60 atoms, 12 k-points, bands at 6 k-points): 1.7 min on 32 vCPUs (AMD EPYC).", "HSE06 single point (60 atoms, 8 k-points): 46 s on 32 vCPUs (AMD EPYC).", "HSE06+SOC single point (60 atoms, 8 k-points): 4.4 min on 32 vCPUs (AMD EPYC).", "Together these used 3.7 vCPU-hours."]}}